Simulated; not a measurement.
{"formula": "Ba2ZnRhO6", "space_group": "Fm-3m", "property": "phonon spectrum", "method": {"name": "harmonic phonons by finite displacements in r²SCAN", "program": "The DFT code for the forces and phonopy 4.13 for the interpolation, with our own scripts for the force constants and sums", "known_error": "In our tests of r²SCAN on magnetic insulators, mostly with a U, the highest optical frequency at Γ, without any longitudinal shift, was typically 1% from the measured one and at worst 35% (17 crystals), and the entropy, which lacks the spins' part, up to 22% too low (4)."}, "notes": ["The force constants are from frozen waves at 4 distinct wavevectors, on a superlattice that is at least 11 Å across.", "Its magnetic state has less symmetry than its space group, as has any distortion that comes with it, which can split modes, and where it makes two kinds of one named point, the softer is listed.", "The sums over the modes are given whether or not the crystal survives to each temperature, and leave out anharmonicity, thermal expansion and the spins' part.", "An instability between the calculated wavevectors could be missed, as could a weak one to a uniform strain.", "The Debye temperature is that of a Debye spectrum with the same mean frequency, and can lie far from the usual one, which rests on the sound waves.", "The dispersion's lines are in the reciprocal axes of the conventional cell, and run from Γ up to the wave that doubles the primitive cell. A point with * is interpolated, which is least sure for the lowest branches, and can make a real mode imaginary. The moments make some equivalent directions unlike. Each line is only one of those, and its indices don't say which. Without the LO–TO splitting, its longitudinal modes may be too low at ζ = 0, and any interpolated point is less sure.", "The remaining notes are on the crystal's structure and ground state.", "r²SCAN can choose the wrong magnetic order, or give one to a crystal that really has none."], "caution": "Some of these results are doubtful; see the notes after them.", "values": {"has_imaginary_modes": false, "highest_frequency_cm-1": 688, "optical_frequencies_at_gamma_cm-1": [121, 121, 121, 130, 133, 133, 137, 137, 137, 160, 162, 162, 245, 245, 245, 340, 340, 343, 374, 374, 376, 399, 407, 543, 543, 544, 674], "frequencies_at_zone_boundary_cm-1": {"L": [82, 84, 95, 95, 99, 108, 141, 142, 161, 162, 172, 185, 185, 189, 196, 230, 287, 293, 347, 352, 358, 359, 405, 410, 443, 443, 501, 502, 641, 684], "X": [93, 94, 94, 101, 101, 120, 120, 132, 139, 151, 183, 183, 198, 226, 226, 261, 261, 287, 344, 344, 357, 357, 400, 413, 417, 539, 539, 562, 585, 633]}, "dispersion_cm-1": {"(ζ, 0, 0)": {"ζ = 0": [0, 0, 0, 121, 121, 121, 130, 133, 133, 137, 137, 137, 160, 162, 162, 245, 245, 245, 340, 340, 343, 374, 374, 376, 399, 407, 543, 543, 544, 674], "ζ = 1/2*": [69, 71, 101, 108, 109, 110, 129, 130, 145, 158, 176, 176, 179, 180, 180, 258, 260, 269, 337, 341, 368, 372, 376, 396, 412, 451, 540, 541, 565, 680], "ζ = 1": [93, 94, 94, 101, 103, 120, 123, 135, 140, 153, 182, 184, 200, 226, 229, 265, 268, 290, 343, 345, 357, 361, 401, 416, 420, 538, 539, 561, 586, 636]}, "(ζ, ζ, 0)": {"ζ = 0": [0, 0, 0, 121, 121, 121, 130, 133, 133, 137, 137, 137, 160, 162, 162, 245, 245, 245, 340, 340, 343, 374, 374, 376, 399, 407, 543, 543, 544, 674], "ζ = 1/2*": [73, 85, 98, 105, 108, 114, 130, 137, 160, 167, 177, 180, 187, 194, 194, 244, 273, 292, 339, 345, 361, 366, 397, 408, 443, 444, 503, 543, 610, 679], "ζ = 1": [93, 94, 94, 101, 101, 120, 120, 132, 139, 151, 183, 183, 198, 226, 226, 261, 261, 287, 344, 344, 357, 357, 400, 413, 417, 539, 539, 562, 585, 633]}, "(ζ, ζ, ζ)": {"ζ = 0": [0, 0, 0, 121, 121, 121, 130, 133, 133, 137, 137, 137, 160, 162, 162, 245, 245, 245, 340, 340, 343, 374, 374, 376, 399, 407, 543, 543, 544, 674], "ζ = 1/4*": [52, 53, 96, 110, 112, 112, 139, 139, 141, 150, 160, 161, 164, 164, 204, 240, 266, 269, 338, 341, 366, 370, 372, 397, 416, 421, 527, 527, 584, 686], "ζ = 1/2": [82, 84, 95, 95, 99, 108, 141, 142, 161, 162, 172, 185, 185, 189, 196, 230, 287, 293, 347, 352, 358, 359, 405, 410, 443, 443, 501, 502, 641, 684]}}, "density_of_states": {"bin_width_cm-1": 40, "percent_of_modes": [0, 2, 17, 11, 16, 3, 6, 3, 10, 6, 8, 2, 3, 5, 1, 2, 2, 1]}, "mean_frequency_cm-1": 278, "mean_frequency_by_element_cm-1": {"Ba": 109, "Zn": 156, "Rh": 262, "O": 358}, "debye_temperature_of_the_mean_frequency_K": 534, "widest_gap_cm-1": 43, "branch_groups": [{"branches": 18, "range_cm-1": [0, 293], "kinetic_energy_percent": {"O": 41, "Ba": 33, "Zn": 16}}, {"branches": 12, "range_cm-1": [336, 688], "kinetic_energy_percent": {"O": 89, "Rh": 10}}], "zero_point_energy_meV_per_atom": 51.7, "vibrational_free_energy_meV_per_atom": {"50 K": 51, "100 K": 49, "200 K": 37, "298 K": 16, "600 K": -88, "1000 K": -283}, "vibrational_entropy_J_per_K_mol_atoms": {"50 K": 1.8, "100 K": 6.8, "200 K": 16.7, "298 K": 24.5, "600 K": 40.3, "1000 K": 52.7}, "isochoric_heat_capacity_J_per_K_mol_atoms": {"50 K": 4.3, "100 K": 10.6, "200 K": 17.8, "298 K": 20.9, "600 K": 23.8, "1000 K": 24.5}, "isochoric_specific_heat_at_298_K_J_per_g_K": 0.388, "mean_on_site_force_constant_N_per_m": {"Ba": 106, "Zn": 101, "Rh": 548, "O": 142}, "rms_displacement_along_one_axis_at_298_K_Å": {"Ba": 0.075, "Zn": 0.077, "Rh": 0.056, "O": 0.089}, "rms_displacement_along_one_axis_at_0_K_Å": {"Ba": 0.035, "Zn": 0.042, "Rh": 0.03, "O": 0.06}}, "structure": {"cell": {"a": 8.07}, "sites": [["Ba", "8c", 0.25, 0.25, 0.25], ["Zn", "4a", 0, 0, 0], ["Rh", "4b", 0.5, 0.5, 0.5], ["O", "24e", 0.2595, 0, 0]], "relaxed_in": "r²SCAN", "starting_structure": "a calculated one from the Alexandria database"}, "ground_state": {"method": "r²SCAN", "program": "dft", "energy_above_hull_meV_per_atom": 0, "magnetic_order": "antiferromagnetic"}, "notes_on_the_results": {"notes": ["No Born charges could be had, so the LO–TO splitting is left out near Γ, and the top of each band of modes may be too low. So may the highest frequency, and any gap between the bands may be too wide or not be real.", "The zone's boundary is listed only where a wave doubles the cell. The softest mode there has 64% of its kinetic energy on Ba, 20% on Rh and 16% on O, and moves the atoms mostly across the wavevector.", "The forces are those of its calculated antiferromagnetic order at 0 K.", "The remaining notes are on the crystal's structure and ground state.", "Without a U, the gap in r²SCAN of a compound with moments on an open d shell can be several times too narrow.", "The ground state leaves out spin–orbit coupling, which is strong on Rh, and can change or remove the moments, and with them the order and any gap."]}, "run_times": {"this_property": ["r²SCAN single point, 30 runs (spin-polarised): from 21 s (20 atoms, 256 k-points) to 94 s (40 atoms, 128 k-points) on 16 vCPUs (AMD EPYC), summing to 29 min.", "PBEsol+U single point, 14 runs (20 atoms, spin-polarised): from 9 s (36 k-points, light settings) to 48 s (256 k-points) on 4 vCPUs (AMD EPYC), summing to 3.8 min.", "PBEsol+U search for the lowest filling of the orbitals, 2 runs (20 atoms, 18 k-points, spin-polarised, light settings): 7 to 9 s each on 4 vCPUs (AMD EPYC).", "PBEsol+U relaxation (20 atoms, 72 k-points, spin-polarised, 4 steps): 10 s on 16 vCPUs (AMD EPYC).", "PBEsol+U single point with band energies (20 atoms, 150 k-points, bands at 79 k-points, spin-polarised): 19 s on 16 vCPUs (AMD EPYC).", "PBEsol+U single point with band energies, 2 runs (20 atoms, 150 k-points, spin-polarised): 22 s (bands at 11 k-points) and 25 s (bands at 14 k-points) on 4 vCPUs (AMD EPYC).", "phonopy, phonon spectrum and thermal properties from given force constants (10 atoms): 3 s on 4 vCPUs (Intel Xeon).", "phonopy, phonon density of states from given force constants (10 atoms): 3 s on 4 vCPUs (Intel Xeon).", "phonopy, phonon dispersion from given force constants (10 atoms): 3 s on 4 vCPUs (Intel Xeon).", "Together these used 8.1 vCPU-hours."]}}